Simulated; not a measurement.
{"material": "amorphous SiO₂/largely crystalline HfO₂ with an oxide layer of 75% Tl and 25% La", "family": "dipole layers between amorphous silica and largely crystalline hafnia", "design": {"dopant": "Tl", "codopant": "La", "share": 25}, "added_cations_1e14_per_cm2": {"La": 1.81, "Tl": 5.44}, "method": "Learned potentials made this structure. NEP89 quenched the two films, and PET-MAD relaxed them, and then, with every mass set to 25 u, melted the middle of the stack at 5000 K, held it at 3200 K for 4.5 ps, cooled it to 1400 K in 9 ps and then to 100 K, and relaxed it. r²SCAN at 500 eV (PAW, Γ point, dipole correction) then relaxed it for up to 12 steps, towards 0.12 eV/Å. Atoms tagged 0 stayed where the potentials put them, and those tagged 2 moved as one body. The undoped stacks' and crystalline oxides' values were calculated beforehand in the DFT code, with the same PAW files. A threshold shift is the vacuum step of a blank, which is the same stack with a layer of HfO₂, less this stack's.", "check_against_measurements": "This method missed its check: for six elements, differences between mean shifts were 0.32 V off, where 0.25 was allowed and predicting no change gives 0.44. That supports a large change's direction, and not its size. The other quantities are unchecked. No measured shift was compared for Tl.", "limits": "There is no silicon channel, gate metal or fixed charge, and the layer was put at the interface by hand. The potentials have no explicit long-range electrostatics. PET-MAD's energies favour large dipoles more than r²SCAN's do, so it probably exaggerates differences between layers. The slab's free faces can set its gap. The melt's height is fixed by an assumed volume for each oxide, which the added thickness mostly repeats.", "note": "This is one small glass. Its step scatters from glass to glass by 0.6 to 1.2 V, depending on the layer, so only the mean of many is a prediction. A state's shares are as the DFT code divides it among the atoms, and another division would give other shares.", "zero_of_the_shifts": "The blank only adds HfO₂ to HfO₂, which should shift nothing, yet its vacuum step lies 0.26 ± 0.05 V from that of the stack with no layer, for an unknown cause. So the zero of these shifts is unsure by about that much, and those from the blank were mostly more negative than the measured ones.", "threshold_shift_of_all_cells_V": {"mean": -1.09, "standard_error": 0.087, "cells": 125, "mean_from_the_stack_with_no_layer": -0.82}, "r2SCAN": {"vacuum_step_hafnia_less_silica_eV": -0.527, "slab_gap_eV": 3.565, "highest_filled_state_shares": {"O": 0.59, "Si": 0.01, "Hf": 0.02, "Tl": 0.36, "La": 0.01}, "lowest_empty_state_shares": {"O": 0.34, "Si": 0.01, "Hf": 0.04, "Tl": 0.57, "La": 0.05}, "threshold_shift_V": -0.869, "largest_force_left_eV_per_angstrom": 0.086, "dopants": {"La": {"effective_coordination_number": 6.14, "oxygen_bond_angstrom": 2.448, "share_of_its_oxygens_on_Si": 0.36, "share_of_its_oxygens_on_Hf": 0.73}, "Tl": {"effective_coordination_number": 3.32, "oxygen_bond_angstrom": 2.615, "share_of_its_oxygens_on_Si": 0.44, "share_of_its_oxygens_on_Hf": 0.62}}, "Si_O_Si_bridges": 45, "oxygens_on_one_Si": 6, "O_O_bonds": 0}, "structure_from_the_learned_potentials": {"cell_angstrom": [10.5, 10.5, 29.0], "elements": "O O Si O Si O O O O O Si Si O O O O O O O Si O O Si O O O O O Si O O O O Si O Si O Si O O Si O O O Si O O O Si O Si Si Si Si Si O O O O O O O O O Si Si Si Si O Si O Si O O O Hf O O O O O O O Hf Hf O O O O O Hf Hf O O O O O O Hf Hf O O Hf O Hf O O Hf Hf O Hf Hf O O Hf O Hf O O Hf O O O O O O Hf O Hf O O Hf O O O Hf O Hf Hf O O Hf Hf O O Tl O Tl Tl La O Tl O La O Tl Tl O", "tags": "11101100100001111100010011001010101110101001101101000000001100000111111121221212111222211121221111211111122112211222122221212222112211121122211211111111111111", "positions_angstrom": [[1.989, 3.537, 11.827], [10.202, 4.672, 9.346], [2.413, 0.277, 9.277], [2.556, 7.418, 8.551], [2.715, 2.087, 11.742], [6.803, 1.899, 12.666], [2.048, 0.667, 7.724], [3.734, 3.728, 5.791], [1.385, 9.593, 9.695], [0.396, 8.59, 7.507], [4.088, 7.032, 8.201], [5.14, 9.681, 6.672], [4.251, 5.845, 7.114], [2.278, 1.544, 10.244], [5.148, 0.015, 11.865], [7.848, 4.234, 12.235], [0.15, 7.346, 9.698], [0.698, 5.703, 11.53], [7.866, 5.01, 7.402], [4.957, 4.532, 6.475], [5.914, 10.472, 7.874], [8.188, 0.018, 9.244], [1.022, 4.642, 8.365], [4.654, 8.32, 7.411], [6.266, 1.613, 10.122], [6.214, 8.947, 9.973], [7.579, 8.41, 7.702], [7.849, 2.363, 8.141], [8.241, 2.666, 12.346], [9.134, 9.117, 5.63], [2.268, 1.164, 12.944], [1.551, 3.405, 7.453], [7.031, 4.345, 9.76], [1.189, 8.236, 8.855], [8.818, 7.784, 16.154], [10.096, 5.986, 10.339], [4.309, 8.121, 11.491], [7.139, 3.821, 8.221], [3.404, 5.731, 11.643], [9.204, 5.132, 5.259], [2.097, 4.949, 11.107], [6.347, 9.361, 5.597], [3.873, 10.435, 5.999], [2.204, 4.897, 9.47], [4.848, 9.436, 10.714], [7.524, 7.031, 5.516], [6.075, 6.046, 11.659], [9.294, 2.465, 13.496], [2.306, 0.413, 6.141], [3.854, 10.072, 9.598], [7.704, 5.474, 5.853], [7.001, 9.549, 8.697], [0.225, 5.644, 5.646], [2.143, 3.384, 5.911], [7.676, 8.526, 6.077], [5.615, 3.677, 7.692], [6.231, 4.824, 5.447], [2.024, 1.841, 5.407], [4.844, 6.525, 9.504], [8.705, 2.12, 10.829], [0.423, 7.21, 5.19], [0.58, 5.734, 7.24], [1.295, 9.807, 5.475], [1.266, 4.502, 5.082], [0.193, 8.676, 5.915], [4.662, 6.584, 11.106], [7.353, 5.222, 11.083], [7.81, 1.56, 9.588], [8.573, 6.242, 10.753], [8.971, 6.504, 15.038], [4.322, 2.465, 11.731], [5.63, 1.543, 11.617], [9.232, 6.786, 22.084], [9.45, 2.156, 18.957], [7.482, 9.538, 23.857], [5.735, 8.249, 23.477], [3.926, 8.166, 19.703], [2.237, 4.266, 21.894], [5.672, 2.504, 18.235], [3.986, 1.856, 23.916], [2.224, 10.408, 18.238], [9.062, 7.108, 13.556], [9.027, 4.608, 17.91], [9.239, 3.007, 23.482], [0.484, 0.422, 22.383], [5.74, 4.257, 21.897], [0.488, 1.856, 23.91], [7.791, 5.48, 15.498], [1.997, 2.526, 18.592], [7.853, 1.376, 16.651], [9.233, 8.25, 23.476], [8.425, 9.891, 16.063], [3.98, 9.54, 23.851], [7.484, 7.098, 23.904], [7.346, 2.876, 20.05], [5.782, 10.468, 18.362], [9.419, 10.076, 17.994], [10.353, 5.644, 15.308], [7.484, 5.667, 22.377], [7.418, 1.432, 18.646], [7.528, 0.089, 20.228], [3.974, 2.989, 19.986], [5.967, 9.082, 19.806], [4.02, 5.506, 20.238], [2.205, 9.269, 19.858], [3.981, 7.1, 23.903], [3.984, 4.295, 23.849], [3.862, 1.421, 18.631], [0.515, 1.15, 18.166], [0.48, 9.541, 23.848], [3.983, 5.669, 22.377], [9.42, 9.202, 19.837], [7.499, 5.362, 20.185], [7.488, 1.854, 23.918], [3.985, 0.422, 22.389], [0.486, 4.296, 23.845], [4.112, 6.668, 18.294], [5.738, 9.508, 21.899], [2.235, 6.788, 22.079], [5.739, 3.004, 23.484], [2.237, 1.536, 22.095], [9.341, 10.075, 14.472], [5.734, 6.782, 22.087], [0.488, 0.162, 20.254], [2.232, 9.512, 21.893], [9.237, 4.261, 21.894], [2.237, 3.008, 23.48], [5.737, 1.533, 22.102], [4.95, 9.439, 16.698], [4.097, 0.781, 16.596], [9.235, 1.536, 22.098], [7.486, 0.419, 22.39], [5.815, 8.002, 18.02], [0.456, 4.9, 20.189], [7.746, 8.1, 19.702], [2.233, 8.252, 23.473], [2.499, 5.493, 18.108], [5.697, 4.062, 19.739], [0.483, 5.671, 22.372], [7.489, 4.294, 23.852], [9.228, 9.511, 21.897], [9.106, 4.021, 19.782], [2.332, 4.282, 19.685], [0.485, 7.1, 23.899], [3.673, 7.887, 16.686], [7.671, 8.864, 12.842], [5.55, 5.278, 18.096], [5.75, 2.492, 15.609], [10.496, 0.263, 12.455], [9.285, 3.46, 15.745], [3.92, 0.214, 20.26], [1.048, 7.274, 16.909], [0.336, 1.776, 16.347], [7.618, 6.421, 17.807], [0.564, 8.101, 19.646], [2.37, 2.446, 15.107], [0.932, 7.562, 13.506], [6.507, 9.486, 15.534]]}, "structure_after_r2SCAN": {"cell_angstrom": [10.5, 10.5, 29.0], "elements": "O O Si O Si O O O O O Si Si O O O O O O O Si O O Si O O O O O Si O O O O Si O Si O Si O O Si O O O Si O O O Si O Si Si Si Si Si O O O O O O O O O Si Si Si Si O Si O Si O O O Hf O O O O O O O Hf Hf O O O O O Hf Hf O O O O O O Hf Hf O O Hf O Hf O O Hf Hf O Hf Hf O O Hf O Hf O O Hf O O O O O O Hf O Hf O O Hf O O O Hf O Hf Hf O O Hf Hf O O Tl O Tl Tl La O Tl O La O Tl Tl O", "tags": "11101100100001111100010011001010101110101001101101000000001100000111111121221212111222211121221111211111122112211222122221212222112211121122211211111111111111", "positions_angstrom": [[2.021, 3.506, 11.824], [10.203, 4.665, 9.342], [2.439, 0.267, 9.277], [2.556, 7.418, 8.551], [2.734, 2.056, 11.723], [6.834, 1.862, 12.666], [2.048, 0.667, 7.724], [3.734, 3.728, 5.791], [1.398, 9.592, 9.691], [0.396, 8.59, 7.507], [4.088, 7.032, 8.201], [5.14, 9.681, 6.672], [4.251, 5.845, 7.114], [2.313, 1.558, 10.205], [5.201, -0.03, 11.897], [7.938, 4.156, 12.235], [0.154, 7.336, 9.696], [0.733, 5.682, 11.518], [7.866, 5.01, 7.402], [4.957, 4.532, 6.475], [5.914, 10.472, 7.874], [8.203, 0.013, 9.208], [1.022, 4.642, 8.365], [4.654, 8.32, 7.411], [6.284, 1.58, 10.127], [6.242, 8.938, 9.978], [7.579, 8.41, 7.702], [7.849, 2.363, 8.141], [8.291, 2.578, 12.358], [9.134, 9.117, 5.63], [2.266, 1.07, 12.865], [1.551, 3.405, 7.453], [7.058, 4.324, 9.766], [1.189, 8.236, 8.855], [9.494, 7.118, 16.29], [10.124, 5.972, 10.352], [4.369, 8.076, 11.512], [7.139, 3.821, 8.221], [3.441, 5.69, 11.619], [9.204, 5.132, 5.259], [2.119, 4.92, 11.106], [6.347, 9.361, 5.597], [3.873, 10.435, 5.999], [2.211, 4.878, 9.463], [4.881, 9.406, 10.738], [7.524, 7.031, 5.516], [6.105, 5.966, 11.666], [9.34, 2.233, 13.487], [2.306, 0.413, 6.141], [3.869, 10.043, 9.633], [7.704, 5.474, 5.853], [7.001, 9.549, 8.697], [0.225, 5.644, 5.646], [2.143, 3.384, 5.911], [7.676, 8.526, 6.077], [5.615, 3.677, 7.692], [6.231, 4.824, 5.447], [2.024, 1.841, 5.407], [4.866, 6.527, 9.494], [8.738, 2.072, 10.822], [0.423, 7.21, 5.19], [0.58, 5.734, 7.24], [1.295, 9.807, 5.475], [1.266, 4.502, 5.082], [0.193, 8.676, 5.915], [4.703, 6.542, 11.101], [7.405, 5.156, 11.107], [7.826, 1.546, 9.583], [8.6, 6.211, 10.79], [9.464, 5.891, 15.102], [4.344, 2.412, 11.741], [5.66, 1.502, 11.625], [9.999, 5.978, 22.197], [10.222, 1.405, 19.089], [8.249, 8.731, 23.97], [6.502, 7.442, 23.59], [4.648, 7.387, 19.821], [3.004, 3.458, 22.007], [6.424, 1.743, 18.374], [4.753, 1.048, 24.029], [2.951, 9.668, 18.348], [9.298, 6.628, 13.69], [9.777, 3.851, 17.994], [10.006, 2.199, 23.595], [1.251, -0.386, 22.496], [6.507, 3.45, 22.01], [1.255, 1.048, 24.024], [8.361, 4.829, 15.663], [2.736, 1.764, 18.726], [8.565, 0.66, 16.768], [10.0, 7.443, 23.589], [9.118, 9.211, 16.17], [4.746, 8.732, 23.965], [8.25, 6.29, 24.017], [8.118, 2.116, 20.166], [6.538, 9.706, 18.465], [10.144, 9.371, 18.083], [10.859, 5.017, 15.177], [8.251, 4.859, 22.49], [8.18, 0.68, 18.774], [8.281, -0.674, 20.34], [4.727, 2.211, 20.109], [6.699, 8.328, 19.918], [4.779, 4.724, 20.346], [2.936, 8.504, 19.96], [4.748, 6.292, 24.016], [4.751, 3.487, 23.962], [4.602, 0.656, 18.76], [1.256, 0.428, 18.23], [1.247, 8.733, 23.961], [4.75, 4.861, 22.49], [10.171, 8.468, 19.932], [8.27, 4.593, 20.288], [8.255, 1.046, 24.031], [4.752, -0.386, 22.502], [1.253, 3.489, 23.958], [4.851, 5.895, 18.412], [6.505, 8.701, 22.012], [3.002, 5.98, 22.192], [6.506, 2.196, 23.597], [3.004, 0.728, 22.208], [9.994, 9.464, 14.552], [6.501, 5.974, 22.2], [1.24, -0.609, 20.363], [2.999, 8.704, 22.007], [10.003, 3.453, 22.007], [3.004, 2.2, 23.593], [6.504, 0.725, 22.215], [5.664, 8.69, 16.822], [4.829, 0.027, 16.724], [10.002, 0.729, 22.211], [8.253, -0.389, 22.504], [6.538, 7.242, 18.139], [1.218, 4.143, 20.31], [8.496, 7.361, 19.812], [3.0, 7.444, 23.586], [3.256, 4.693, 18.202], [6.453, 3.289, 19.857], [1.25, 4.863, 22.485], [8.256, 3.487, 23.965], [9.995, 8.704, 22.01], [9.873, 3.267, 19.886], [3.086, 3.504, 19.802], [1.252, 6.293, 24.012], [4.367, 7.151, 16.842], [7.847, 8.397, 13.054], [6.307, 4.516, 18.215], [6.461, 1.914, 15.813], [10.542, 0.118, 12.394], [9.974, 2.874, 15.785], [4.695, -0.58, 20.361], [1.772, 6.406, 16.944], [1.072, 1.161, 16.441], [8.359, 5.688, 17.98], [1.301, 7.358, 19.683], [3.125, 1.666, 15.177], [1.091, 7.547, 13.659], [7.205, 8.767, 15.63]]}, "run_times": ["melt and quench of 2 cells with the learned potential PET-MAD, 64 runs (158 atoms): 2,806 to 4,915 s each on 4 vCPUs (AMD EPYC, Intel Xeon).", "r²SCAN relaxation, 125 runs (158 atoms): 82 to 870 s each on 16 vCPUs (AMD EPYC, Intel Xeon).", "HSE06 single point, 4 runs (158 atoms): 416 to 994 s each on 16 vCPUs (AMD EPYC, Intel Xeon)."]}